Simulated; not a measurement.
{"formula": "Zr3NiRhAuAl3", "space_group": "P-6", "property": "Bader charges", "method": {"name": "r²SCAN, with Bader's analysis of the density", "program": "our DFT code", "known_error": "In our tests on over 100 crystals, our DFT code's and VASP's mean charges of an element differed by 0.01 e in the median, and by about 0.3 e at most, in perchlorates, where our DFT code's match a calculation with all the electrons."}, "notes": ["A Bader charge is not an oxidation state: in a salt it's usually smaller, and in an alloy it also counts how the atoms share the space.", "Our own script averages the atoms' charges, and gives any maximum of the density on a bond between two like atoms of a non-metal or metalloid to those atoms.", "Electrons between the atoms, as in an electride, count as an atom's unless the density has a maximum there.", "The values leave out spin–orbit coupling."], "values": {"mean_charges_e": {"Zr": 1.6, "Ni": -3.01, "Rh": -2.52, "Au": -2.52, "Al": 1.08}, "mean_basin_volumes_Å3": {"Zr": 14.2, "Ni": 24.9, "Rh": 25.7, "Au": 28.9, "Al": 10.9}}, "structure": {"cell": {"a": 7.113, "c": 3.535}, "sites": [["Zr", "3j", 0.0168, 0.4057, 0], ["Ni", "1a", 0, 0, 0], ["Rh", "1d", "1/3", "2/3", 0.5], ["Au", "1f", "2/3", "1/3", 0.5], ["Al", "3k", 0.2439, 0.2406, 0.5]], "relaxed_in": "r²SCAN", "starting_structure": "a calculated one from the Open Quantum Materials Database"}, "ground_state": {"method": "r²SCAN", "program": "our DFT code", "energy_above_hull_meV_per_atom": 5, "magnetic_order": "none"}, "run_times": {"this_property": ["Our DFT code, r²SCAN single point with Bader charges (9 atoms, 686 k-points): 48 s on 4 vCPUs (AMD EPYC)."]}}